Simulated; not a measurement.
{"formula": "Ag2GaSbTe4", "space_group": "Fmm2", "property": "surface energy and work function", "of": {"face": "(1 1 2)", "terminations": ["Te, with 2 Te at 0.16 Å beneath it as cut", "Sb, with 2 Ag at 0.18 Å beneath it as cut"]}, "method": {"name": "r²SCAN+rVV10 on a slab", "program": "dft", "known_error": "In our r²SCAN tests, work functions were 0.2 eV too low on average and up to 0.7 (37 faces of 16 crystals), and five elements' mean surface energies within 21% of measurement; compounds' are untested."}, "notes": ["The surface stress is rough: in our test on one face of a metal, it went from 0.8 to 1.9 N/m with the mesh and the thickness.", "The slab's two sides differ, so its energy and stress are their means, and any pair of numbers is in the order of the terminations.", "The slab is bare and stoichiometric. A learned potential (PET-OMat) chose its cut and starting positions, from which r²SCAN+rVV10 relaxed it, with its middle held. A reconstruction may have been missed, and no other thickness was tried.", "The values leave out spin–orbit coupling.", "The remaining notes are on the crystal's structure and ground state.", "r²SCAN+rVV10 puts Cu's and Ag's filled d levels too high, so such a compound's gap is typically 0.6 to 1.1 eV too narrow, and can close."], "caution": "Some of these results are doubtful; see the notes after them.", "values": {"mean_surface_energy_J_per_m2": 0.28, "work_function_eV": null, "mean_tensile_surface_stress_averaged_over_directions_N_per_m": 0.5, "outer_atoms_move_out_from_slab_middle_A": [{"Te": 0.04}, {"Sb": -0.18}]}, "structure": {"cell": {"a": 8.51, "b": 10.131, "c": 11.717}, "sites": [["Ag", "8b", 0.25, 0.25, 0], ["Ga", "4a", 0, 0, 0.2384], ["Sb", "4a", 0, 0, 0.7705], ["Te", "8c", 0, 0.221, 0.3489], ["Te", "8d", 0.2521, 0, 0.1025]], "relaxed_in": "r²SCAN+rVV10", "starting_structure": "a calculated one from the Alexandria database", "slab": {"atoms": 40, "thickness_A": 10.9, "surface_cell": {"a": 6.62, "b": 17.67, "gamma": 82.6}}}, "ground_state": {"method": "r²SCAN+rVV10", "program": "dft", "energy_above_hull_meV_per_atom": 99, "magnetic_order": "none"}, "notes_on_the_results": {"notes": ["The crystal has next to no gap, but the slab has one of 0.86 eV, and its Fermi level is taken at the middle of that. So its levels are unreliable, and aren't given as values.", "Relaxing moves Ag atoms by up to 1.2 Å, so the values are of a face that has rearranged, and may no longer end as it was cut.", "The atoms of so soft a crystal can stay where the learned potential left them, with forces under the limit, so the outer atoms' moves are unsure.", "The cut breaks 3.5 Ag–Te (2.78 to 2.80 Å), 1.7 Ga–Te (2.59 to 2.67 Å) and 1.7 Sb–Te (2.89 to 2.97 Å) bonds per nm², for the two new faces together.", "Another cut of this face gives 0.38 J/m², as the mean of its two sides."]}, "run_times": {"this_property": ["The learned potential PET-OMat, first guess at the structure, which DFT may not use (8 atoms): 8 s on 4 vCPUs (Intel Xeon).", "The learned potential PET-OMat, screening and relaxations of candidate slabs, 3 runs (at most 112 atoms): from 62 s (1 face) to 3.8 min (13 faces) on 16 vCPUs, summing to 7.0 min.", "r²SCAN+rVV10 relaxation in a fixed cell, 5 runs (cell with vacuum): from 68 s (24 atoms, 30 k-points, 10 steps) to 7.0 min (48 atoms, 18 k-points, 11 steps) on 16 vCPUs, summing to 16 min.", "r²SCAN+rVV10 single point, 9 runs: from 39 s (8 atoms, 972 k-points) to 4.1 min (40 atoms, 36 k-points, cell with vacuum) on 16 vCPUs, summing to 21 min.", "r²SCAN+rVV10 single point with band energies, 2 runs (cell with vacuum): 2.5 min (40 atoms, 36 k-points, bands at 17 k-points) and 2.8 min (24 atoms, 81 k-points, bands at 20 k-points) on 16 vCPUs.", "Together these used 13 vCPU-hours.", "These runs were for 5 cuts of its faces together."]}}